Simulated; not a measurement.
{"material": "amorphous SiO₂/largely crystalline HfO₂ with an oxide layer of 75% Ac and 25% Ce", "family": "dipole layers between amorphous silica and largely crystalline hafnia", "design": {"dopant": "Ac", "codopant": "Ce", "share": 25}, "added_cations_1e14_per_cm2": {"Ac": 5.44, "Ce": 1.81}, "method": "Learned potentials made this structure. NEP89 quenched the two films, and PET-MAD relaxed them, and then, with every mass set to 25 u, melted the middle of the stack at 5000 K, held it at 3200 K for 4.5 ps, cooled it to 1400 K in 9 ps and then to 100 K, and relaxed it. r²SCAN at 500 eV (PAW, Γ point, dipole correction) then relaxed it for up to 12 steps, towards 0.12 eV/Å. Atoms tagged 0 stayed where the potentials put them, and those tagged 2 moved as one body. The undoped stacks' and crystalline oxides' values were calculated beforehand in the DFT code, with the same PAW files. A threshold shift is the vacuum step of a blank, which is the same stack with a layer of HfO₂, less this stack's.", "check_against_measurements": "This method missed its check: for six elements, differences between mean shifts were 0.32 V off, where 0.25 was allowed and predicting no change gives 0.44. That supports a large change's direction, and not its size. The other quantities are unchecked. No measured shift was compared for Ac. No measured shift was compared for Ce.", "limits": "There is no silicon channel, gate metal or fixed charge, and the layer was put at the interface by hand. The potentials have no explicit long-range electrostatics. PET-MAD's energies favour large dipoles more than r²SCAN's do, so it probably exaggerates differences between layers. The slab's free faces can set its gap. The melt's height is fixed by an assumed volume for each oxide, which the added thickness mostly repeats.", "note": "This is one small glass. Its step scatters from glass to glass by 0.6 to 1.2 V, depending on the layer, so only the mean of many is a prediction. A state's shares are as the DFT code divides it among the atoms, and another division would give other shares.", "zero_of_the_shifts": "The blank only adds HfO₂ to HfO₂, which should shift nothing, yet its vacuum step lies 0.26 ± 0.05 V from that of the stack with no layer, for an unknown cause. So the zero of these shifts is unsure by about that much, and those from the blank were mostly more negative than the measured ones.", "threshold_shift_of_all_cells_V": {"mean": -0.518, "standard_error": 0.067, "cells": 126, "mean_from_the_stack_with_no_layer": -0.249}, "r2SCAN": {"vacuum_step_hafnia_less_silica_eV": -0.583, "slab_gap_eV": 2.109, "highest_filled_state_shares": {"O": 0.93, "Si": 0.01, "Hf": 0.02, "Ce": 0.02, "Ac": 0.03}, "lowest_empty_state_shares": {"O": 0.05, "Si": 0.0, "Hf": 0.0, "Ce": 0.95, "Ac": 0.0}, "threshold_shift_V": -1.42, "largest_force_left_eV_per_angstrom": 0.098, "dopants": {"Ac": {"effective_coordination_number": 6.15, "oxygen_bond_angstrom": 2.555, "share_of_its_oxygens_on_Si": 0.5, "share_of_its_oxygens_on_Hf": 0.54}, "Ce": {"effective_coordination_number": 3.97, "oxygen_bond_angstrom": 2.16, "share_of_its_oxygens_on_Si": 0.2, "share_of_its_oxygens_on_Hf": 0.7}}, "Si_O_Si_bridges": 41, "oxygens_on_one_Si": 14, "O_O_bonds": 0}, "structure_from_the_learned_potentials": {"cell_angstrom": [10.5, 10.5, 31.0], "elements": "O O Si O Si Si Si O O O O Si O O O O O O O Si O Si O Si O Si Si O O Si O Si O O O O O Si O O Si O Si Si O O Si O O O O Si Si O O O Si O Si O O O O O O O O Si O Si Si O Hf O O Hf O Hf O O Hf O Hf O O O O O Hf Hf O O Hf O O O O Hf O O Hf O O O O O O O Hf Hf O O O O Hf O Hf O Hf Hf O O Hf Hf Hf O O Hf O O Hf O Hf O O O O Hf O Hf O O O O O Ce Ac O O Ac O O O O Ac O Ce O O Ac Ac Ac O O O", "tags": "011100011011011010010101011011011011110001000101111110110001100010011101221111111222212112211211212112111122122121222221122211212222211122112121111111111111111111111", "positions_angstrom": [[1.367, 3.552, 9.442], [1.043, 5.391, 11.289], [7.016, 4.632, 9.912], [6.249, 4.856, 11.344], [2.68, 0.043, 7.647], [1.785, 3.06, 7.946], [7.221, 2.867, 6.33], [7.248, 6.04, 17.482], [9.03, 9.563, 11.395], [1.906, 1.447, 7.879], [6.408, 9.163, 11.714], [4.963, 8.557, 12.158], [5.672, 4.278, 9.034], [1.838, 9.481, 14.76], [5.058, 6.97, 11.941], [3.459, 10.0, 8.993], [9.822, 5.979, 13.22], [0.466, 3.497, 7.02], [2.461, 7.602, 8.972], [8.882, 5.522, 14.458], [6.526, 1.433, 5.929], [1.88, 7.881, 14.58], [8.234, 2.994, 7.683], [7.52, 9.994, 10.971], [9.153, 5.465, 6.953], [4.831, 5.386, 11.972], [5.459, 2.258, 16.215], [6.089, 9.77, 7.163], [7.469, 1.112, 11.378], [7.15, 7.084, 16.244], [8.081, 5.749, 9.271], [10.301, 10.303, 10.694], [3.405, 7.295, 14.858], [5.876, 3.805, 6.543], [9.629, 2.486, 12.131], [0.801, 0.45, 11.8], [5.929, 6.941, 15.205], [2.019, 4.169, 10.864], [10.291, 7.312, 8.266], [7.688, 7.738, 7.741], [4.943, 3.433, 7.854], [8.03, 1.871, 21.168], [8.811, 6.591, 8.074], [9.366, 3.856, 6.8], [3.839, 0.305, 6.499], [3.755, 8.82, 11.091], [5.399, 0.698, 6.896], [1.858, 2.842, 11.816], [1.672, 4.901, 13.786], [9.503, 4.306, 15.353], [4.608, 9.294, 13.497], [0.89, 5.907, 12.846], [4.56, 6.118, 14.91], [5.242, 8.067, 8.953], [8.026, 3.404, 10.277], [7.518, 4.986, 13.841], [3.756, 8.474, 9.524], [8.5, 3.417, 5.411], [6.584, 8.789, 8.331], [1.009, 1.804, 14.014], [3.571, 4.724, 11.091], [1.533, 9.385, 7.35], [3.312, 3.668, 7.644], [7.314, 9.8, 9.38], [8.579, 6.832, 15.419], [0.505, 9.265, 9.743], [5.182, 1.82, 8.086], [8.69, 2.079, 10.814], [4.182, 5.19, 16.151], [0.668, 1.951, 12.47], [1.046, 8.33, 8.529], [9.648, 1.123, 9.915], [8.354, 9.612, 24.055], [4.856, 0.547, 25.582], [1.298, 9.026, 21.853], [1.273, 10.233, 20.188], [0.072, 5.319, 17.767], [2.848, 1.741, 18.085], [8.121, 7.011, 21.132], [4.792, 9.384, 21.973], [9.922, 2.96, 21.462], [10.102, 5.48, 23.773], [1.35, 4.36, 24.059], [3.104, 0.224, 23.77], [3.103, 5.471, 23.764], [9.786, 9.762, 16.738], [10.104, 0.229, 23.762], [1.09, 2.48, 17.295], [1.298, 5.255, 19.547], [6.604, 6.947, 25.155], [1.352, 0.546, 25.583], [1.358, 3.737, 21.862], [7.806, 0.062, 16.689], [1.35, 2.988, 25.533], [2.853, 0.92, 16.177], [1.554, 10.357, 18.203], [4.849, 2.989, 25.537], [6.611, 3.348, 21.333], [3.102, 2.945, 23.577], [4.257, 0.216, 18.371], [4.692, 0.07, 20.273], [8.351, 5.799, 25.589], [3.092, 9.02, 19.96], [9.905, 9.243, 19.801], [2.472, 6.347, 18.234], [10.4, 1.098, 20.741], [10.103, 8.202, 23.576], [6.603, 8.201, 23.572], [6.598, 8.174, 21.452], [10.104, 6.95, 25.161], [4.853, 5.798, 25.578], [5.1, 7.03, 20.836], [10.104, 2.953, 23.575], [10.21, 3.86, 19.78], [3.104, 6.944, 25.152], [3.103, 8.197, 23.568], [10.105, 1.696, 25.157], [6.605, 0.228, 23.765], [6.604, 1.694, 25.16], [3.229, 3.069, 21.336], [8.248, 1.025, 18.367], [8.355, 0.546, 25.583], [1.353, 9.611, 24.054], [3.104, 1.694, 25.161], [9.84, 7.926, 21.45], [4.796, 4.237, 21.9], [8.353, 8.241, 25.528], [3.292, 7.71, 21.488], [4.853, 8.239, 25.526], [8.355, 2.988, 25.53], [4.853, 4.356, 24.058], [6.604, 5.476, 23.767], [8.354, 4.363, 24.06], [2.48, 6.05, 21.028], [4.877, 7.797, 17.837], [8.371, 4.221, 21.99], [1.356, 8.24, 25.527], [4.855, 9.61, 24.054], [5.091, 1.878, 20.995], [8.468, 0.226, 20.199], [1.356, 5.798, 25.584], [2.713, 1.21, 20.378], [6.598, 2.949, 23.579], [8.402, 9.47, 21.94], [4.623, 5.157, 13.565], [3.269, 8.712, 17.53], [8.615, 3.799, 17.846], [8.762, 1.183, 15.35], [6.715, 4.019, 19.518], [7.502, 2.766, 13.99], [4.4, 2.793, 17.334], [0.135, 6.797, 20.058], [1.461, 7.428, 13.067], [5.947, 0.694, 16.311], [9.911, 7.568, 17.663], [6.599, 9.749, 20.063], [0.554, 0.706, 16.013], [2.877, 3.676, 19.414], [1.034, 7.237, 15.81], [4.898, 5.394, 18.522], [3.436, 0.718, 13.904], [1.683, 4.694, 16.069], [6.813, 3.153, 16.331], [5.033, 2.364, 14.628], [7.42, 8.58, 16.807]]}, "structure_after_r2SCAN": {"cell_angstrom": [10.5, 10.5, 31.0], "elements": "O O Si O Si Si Si O O O O Si O O O O O O O Si O Si O Si O Si Si O O Si O Si O O O O O Si O O Si O Si Si O O Si O O O O Si Si O O O Si O Si O O O O O O O O Si O Si Si O Hf O O Hf O Hf O O Hf O Hf O O O O O Hf Hf O O Hf O O O O Hf O O Hf O O O O O O O Hf Hf O O O O Hf O Hf O Hf Hf O O Hf Hf Hf O O Hf O O Hf O Hf O O O O Hf O Hf O O O O O Ce Ac O O Ac O O O O Ac O Ce O O Ac Ac Ac O O O", "tags": "011100011011011010010101011011011011110001000101111110110001100010011101221111111222212112211211212112111122122121222221122211212222211122112121111111111111111111111", "positions_angstrom": [[1.367, 3.552, 9.442], [0.875, 5.159, 11.375], [7.013, 4.611, 9.94], [6.186, 4.889, 11.311], [2.68, 0.043, 7.647], [1.785, 3.06, 7.946], [7.221, 2.867, 6.33], [7.08, 5.215, 17.599], [8.987, 9.414, 11.39], [1.906, 1.447, 7.879], [6.435, 8.845, 11.656], [4.966, 8.336, 12.196], [5.672, 4.278, 9.034], [1.571, 8.858, 14.958], [4.764, 6.759, 12.07], [3.459, 10.0, 8.993], [9.419, 5.368, 13.198], [0.466, 3.497, 7.02], [2.461, 7.602, 8.972], [8.506, 4.801, 14.426], [6.526, 1.433, 5.929], [1.615, 7.254, 14.774], [8.234, 2.994, 7.683], [7.474, 9.841, 10.991], [9.153, 5.465, 6.953], [4.709, 5.159, 11.977], [5.069, 1.6, 16.384], [6.089, 9.77, 7.163], [7.37, 0.949, 11.451], [6.835, 6.259, 16.374], [8.081, 5.749, 9.271], [10.246, 10.227, 10.746], [3.186, 6.767, 14.802], [5.876, 3.805, 6.543], [9.473, 2.299, 12.296], [0.698, 0.288, 11.936], [5.594, 6.105, 15.384], [1.909, 3.994, 10.938], [10.291, 7.312, 8.266], [7.688, 7.738, 7.741], [4.943, 3.433, 7.854], [7.58, 0.763, 21.408], [8.811, 6.591, 8.074], [9.366, 3.856, 6.8], [3.839, 0.305, 6.499], [3.816, 8.786, 11.103], [5.399, 0.698, 6.896], [1.676, 2.638, 11.837], [1.314, 4.448, 13.85], [9.172, 3.599, 15.313], [4.743, 9.045, 13.576], [0.507, 5.465, 12.942], [4.185, 5.459, 14.931], [5.242, 8.067, 8.953], [7.955, 3.318, 10.322], [7.179, 4.186, 13.79], [3.756, 8.474, 9.524], [8.5, 3.417, 5.411], [6.584, 8.789, 8.331], [0.804, 1.536, 14.182], [3.474, 4.502, 11.06], [1.533, 9.385, 7.35], [3.312, 3.668, 7.644], [7.314, 9.8, 9.38], [8.204, 6.08, 15.432], [0.505, 9.265, 9.743], [5.182, 1.82, 8.086], [8.58, 1.994, 10.937], [3.636, 4.5, 16.083], [0.525, 1.801, 12.633], [1.046, 8.33, 8.529], [9.576, 1.069, 10.03], [7.886, 8.419, 24.228], [4.388, -0.645, 25.755], [0.832, 7.949, 21.994], [0.813, 9.178, 20.298], [-0.161, 4.343, 17.844], [2.471, 0.82, 18.262], [7.66, 5.904, 21.308], [4.325, 8.273, 22.14], [9.482, 1.889, 21.62], [9.634, 4.287, 23.946], [0.882, 3.168, 24.232], [2.636, -0.969, 23.943], [2.635, 4.279, 23.937], [9.357, 8.856, 16.631], [9.636, -0.964, 23.935], [0.562, 1.467, 17.645], [0.886, 4.244, 19.679], [6.136, 5.755, 25.328], [0.884, -0.647, 25.756], [0.908, 2.575, 22.091], [7.456, -0.784, 16.873], [0.882, 1.795, 25.706], [2.411, 0.397, 16.286], [1.114, 9.278, 18.294], [4.381, 1.797, 25.71], [6.166, 2.246, 21.471], [2.634, 1.753, 23.75], [3.798, -0.754, 18.505], [4.241, -1.023, 20.401], [7.883, 4.607, 25.762], [2.632, 7.969, 20.111], [9.441, 8.182, 19.953], [2.206, 5.455, 18.54], [9.944, 0.032, 20.886], [9.635, 7.01, 23.749], [6.135, 7.008, 23.745], [6.117, 7.046, 21.611], [9.636, 5.757, 25.334], [4.385, 4.606, 25.751], [4.598, 5.92, 21.005], [9.636, 1.76, 23.748], [9.8, 2.89, 19.984], [2.636, 5.752, 25.325], [2.635, 7.004, 23.741], [9.637, 0.503, 25.33], [6.137, -0.964, 23.938], [6.136, 0.501, 25.333], [2.773, 1.951, 21.515], [7.82, -0.036, 18.624], [7.887, -0.646, 25.756], [0.885, 8.418, 24.227], [2.636, 0.502, 25.334], [9.392, 6.813, 21.577], [4.347, 3.097, 22.088], [7.885, 7.049, 25.701], [2.796, 6.636, 21.648], [4.385, 7.047, 25.699], [7.887, 1.795, 25.703], [4.385, 3.164, 24.231], [6.136, 4.283, 23.94], [7.886, 3.17, 24.233], [1.833, 5.031, 21.319], [4.568, 6.799, 18.01], [7.914, 3.107, 22.174], [0.888, 7.047, 25.7], [4.387, 8.418, 24.227], [4.647, 0.777, 21.108], [8.001, -0.868, 20.437], [0.888, 4.606, 25.757], [2.248, 0.134, 20.565], [6.13, 1.757, 23.752], [7.945, 8.33, 22.12], [4.398, 4.685, 13.493], [2.825, 7.488, 17.778], [8.357, 2.792, 17.944], [8.497, 0.694, 15.891], [6.367, 2.943, 19.677], [7.201, 1.991, 14.254], [3.987, 1.996, 17.548], [-0.351, 5.769, 20.103], [0.969, 6.982, 13.31], [5.71, 0.095, 16.462], [9.546, 6.653, 17.761], [6.135, 8.647, 20.251], [0.192, -0.128, 16.19], [2.447, 2.658, 19.626], [0.965, 6.555, 16.092], [4.677, 4.361, 18.538], [3.065, 0.097, 13.983], [1.287, 3.645, 16.015], [6.297, 2.65, 16.54], [4.63, 1.705, 14.81], [7.017, 7.755, 16.966]]}, "run_times": ["melt and quench of 2 cells with the learned potential PET-MAD, 64 runs (165 atoms): 2,107 to 7,137 s each on 4 vCPUs (AMD EPYC, Intel Xeon).", "r²SCAN relaxation, 128 runs (165 atoms): 450 to 18,720 s each on 16 vCPUs (AMD EPYC, Intel Xeon).", "HSE06 single point, 4 runs (165 atoms): 809 to 3,202 s each on 16 vCPUs (AMD EPYC, Intel Xeon)."]}